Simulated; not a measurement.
{"formula": "Ba3Al3P5", "space_group": "R-3c", "property": "effective masses", "method": {"name": "r²SCAN+rVV10 without spin–orbit coupling or phonons, as the bare bands' conductivity masses, averaged over each edge's carriers at 300 K", "program": "The DFT code and BoltzTraP2 26.3.1", "known_error": "In our tests against HSE06 with spin–orbit coupling, r²SCAN's mean masses were 8% off for the electrons of 12 semiconductors and 13% off for the holes of nine, which were mostly too light."}, "notes": ["A carrier's mass is the harmonic mean over directions.", "The distance to the next band is the least at one k-point, among the states within 0.1 eV of the edge.", "Coordinates of k are in the reciprocal axes of the conventional cell.", "The remaining notes are on the crystal's structure and ground state.", "The gap in r²SCAN+rVV10 is typically 20 to 30% too narrow, by our tests."], "values": {"electron_mass_mₑ": 2.1, "electron_masses_by_direction_mₑ": {"in the ab plane": 2.5, "along c": 1.6}, "electron_density_of_states_mass_mₑ": 3.3, "effective_density_of_conduction_states_at_300_K_per_cm3": 1.5e+20, "conduction_bottom_at": "Γ", "distance_to_the_next_conduction_band_eV": 0.0, "hole_mass_mₑ": 1.8, "hole_masses_by_direction_mₑ": {"in the ab plane": 1.6, "along c": 2.4}, "hole_density_of_states_mass_mₑ": 3.3, "effective_density_of_valence_states_at_300_K_per_cm3": 1.5e+20, "valence_top_at": "zone-boundary point k = (0, 0.5, 1)", "distance_to_the_next_valence_band_eV": 0.0}, "structure": {"cell": {"a": 14.593, "c": 29.032}, "sites": [["Ba", "6a", 0, 0, 0.25], ["Ba", "12c", 0, 0, 0.1006], ["Ba", "36f", 0.0231, 0.473, 0.3262], ["Al", "18e", 0.2704, 0, 0.25], ["Al", "36f", 0.0311, 0.4763, 0.0485], ["P", "18e", 0.6347, 0, 0.25], ["P", "36f", 0.0416, 0.2269, 0.9303], ["P", "36f", 0.0634, 0.2018, 0.3116]], "relaxed_in": "r²SCAN+rVV10", "starting_structure": "a measured one from the Crystallography Open Database"}, "ground_state": {"method": "r²SCAN+rVV10", "program": "dft", "energy_above_hull_meV_per_atom": 0, "magnetic_order": "none"}, "notes_on_the_results": {"notes": ["Two bands meet at the conduction bottom."]}, "run_times": {"this_property": ["r²SCAN+rVV10 single point with band energies, 5 runs (66 atoms, 9 k-points): from 25 s (bands at 10 k-points) to 7.8 min (bands at 320 k-points) on 16 vCPUs (AMD EPYC), summing to 23 min.", "BoltzTraP2, band interpolation and Boltzmann transport (66 atoms, 19 bands, 296 irreducible k-points): 4 s on 4 vCPUs (AMD EPYC).", "Together these used 6.2 vCPU-hours."]}}